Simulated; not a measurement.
{"formula": "Sr3CaMn2Ti2O12", "space_group": "Cmm2", "property": "effective masses", "method": {"name": "r²SCAN+U without spin–orbit coupling or phonons, as the bare bands' conductivity masses, averaged over each edge's carriers at 300 K", "program": "The DFT code and BoltzTraP2 26.3.1", "known_error": "We have no test on magnets, whose masses depend strongly on the functional and the U."}, "notes": ["A carrier's mass is the harmonic mean over directions.", "The distance to the next band is the least at one k-point, among the states within 0.1 eV of the edge.", "A density-of-states mass is that of one band with both spins which would hold as many carriers.", "The moments are held in their order, which a real crystal may have lost at 300 K. Another order, even of nearly the same energy, can halve or double a heavy mass.", "The calculated cell is nearly 2 copies of a smaller one. That folds the bands, so the next band can be the same one, brought from another wavevector.", "These masses can depend strongly on the U, and with the same U two codes differed by a quarter in one of our tests. Real carriers in such a crystal may hop as small polarons, which are left out.", "The remaining notes are on the crystal's structure and ground state.", "In our tests on oxides, the gap in r²SCAN with a U missed measured ones by 0.5 eV on average, and was about as often too wide as too narrow.", "r²SCAN+U can choose the wrong magnetic order, or give one to a crystal that really has none."], "caution": "Some of these results are doubtful; see the notes after them.", "structure": {"cell": {"a": 10.861, "b": 10.862, "c": 7.679}, "sites": [["Sr", "4d", 0.2474, 0, 0], ["Sr", "4d", 0.2478, 0, 0.4951], ["Sr", "4e", 0, 0.2476, -0.0006], ["Ca", "4e", 0, 0.2429, 0.4895], ["Mn", "2a", 0, 0, 0.2483], ["Mn", "2a", 0, 0, 0.7453], ["Mn", "4c", 0.25, 0.25, 0.2484], ["Ti", "2b", 0, 0.5, 0.249], ["Ti", "2b", 0, 0.5, 0.7455], ["Ti", "4c", 0.25, 0.25, 0.7445], ["O", "2a", 0, 0, 0.4973], ["O", "2a", 0, 0, 0.9998], ["O", "2b", 0, 0.5, 0.4972], ["O", "2b", 0, 0.5, 0.9996], ["O", "4c", 0.25, 0.25, 0.003], ["O", "4c", 0.25, 0.25, 0.4935], ["O", "8f", 0.1219, 0.1234, 0.7448], ["O", "8f", 0.123, 0.1259, 0.2526], ["O", "8f", 0.1254, 0.3742, 0.7469], ["O", "8f", 0.1267, 0.372, 0.251]], "relaxed_in": "r²SCAN+U (U = 1.7 eV on Mn and 1.4 eV on Ti)", "starting_structure": "a calculated one from the Materials Project"}, "values": {"electron_mass_mₑ": 0.54, "electron_masses_by_direction_mₑ": {"along b": 0.53, "along a": 0.54, "along c": 0.55}, "electron_density_of_states_mass_mₑ": 1.6, "effective_density_of_conduction_states_at_300_K_per_cm3": 4.9e+19, "distance_to_the_next_conduction_band_of_its_spin_eV": 0.0, "distance_to_the_conduction_bottom_of_the_other_spin_eV": 0.02, "hole_mass_mₑ": 1.8, "hole_masses_by_direction_mₑ": {"along a": 1.8, "along b": 1.9, "along c": 1.9}, "hole_density_of_states_mass_mₑ": 3.5, "effective_density_of_valence_states_at_300_K_per_cm3": 1.7e+20, "distance_to_the_next_valence_band_of_its_spin_eV": 0.0, "distance_to_the_valence_top_of_the_other_spin_eV": 0.07}, "ground_state": {"method": "r²SCAN+U", "program": "dft", "energy_above_hull_meV_per_atom": 28, "magnetic_order": "ferrimagnetic"}, "notes_on_the_results": {"notes": ["Two bands of one spin meet at the conduction bottom, to within 5 meV.", "Two bands of one spin meet at the valence top, to within 5 meV.", "The gap of these bands, 0.93 eV, is well under HSE06's, 1.97, but HSE06 can overstate the gaps of such compounds, so either may be the nearer."]}, "run_times": {"this_property": ["r²SCAN+U single point with band energies, 9 runs (40 atoms, 96 k-points, spin-polarised): from 50 s (bands at 1 k-point) to 6.0 min (bands at 250 k-points) on 16 vCPUs (AMD EPYC), summing to 36 min.", "BoltzTraP2, band interpolation and Boltzmann transport (40 atoms, 16 bands, 682 irreducible k-points): 22 s on 4 vCPUs (AMD EPYC).", "Together these used 9.5 vCPU-hours."]}}